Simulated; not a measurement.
{"material": "amorphous SiO₂/largely crystalline HfO₂ with an oxide layer of 75% Mg and 25% Y", "family": "dipole layers between amorphous silica and largely crystalline hafnia", "design": {"dopant": "Mg", "codopant": "Y", "share": 25}, "added_cations_1e14_per_cm2": {"Mg": 5.44, "Y": 1.81}, "method": "Learned potentials made this structure. NEP89 quenched the two films, and PET-MAD relaxed them, and then, with every mass set to 25 u, melted the middle of the stack at 5000 K, held it at 3200 K for 4.5 ps, cooled it to 1400 K in 9 ps and then to 100 K, and relaxed it. r²SCAN at 500 eV (PAW, Γ point, dipole correction) then relaxed it for up to 12 steps, towards 0.12 eV/Å. Atoms tagged 0 stayed where the potentials put them, and those tagged 2 moved as one body. The undoped stacks' and crystalline oxides' values were calculated beforehand in the DFT code, with the same PAW files. A threshold shift is the vacuum step of a blank, which is the same stack with a layer of HfO₂, less this stack's.", "check_against_measurements": "This method missed its check: for six elements, differences between mean shifts were 0.32 V off, where 0.25 was allowed and predicting no change gives 0.44. That supports a large change's direction, and not its size. The other quantities are unchecked. Measured with Y alone, in other stacks: −0.14 V for 0.1 nm of its oxide, and −0.22 V for 0.7 nm (Zheng et al., IEEE Transactions on Electron Devices, 2022).", "limits": "There is no silicon channel, gate metal or fixed charge, and the layer was put at the interface by hand. The potentials have no explicit long-range electrostatics. PET-MAD's energies favour large dipoles more than r²SCAN's do, so it probably exaggerates differences between layers. The slab's free faces can set its gap. The melt's height is fixed by an assumed volume for each oxide, which the added thickness mostly repeats.", "note": "This is one small glass. Its step scatters from glass to glass by 0.6 to 1.2 V, depending on the layer, so only the mean of many is a prediction. A state's shares are as the DFT code divides it among the atoms, and another division would give other shares.", "zero_of_the_shifts": "The blank only adds HfO₂ to HfO₂, which should shift nothing, yet its vacuum step lies 0.26 ± 0.05 V from that of the stack with no layer, for an unknown cause. So the zero of these shifts is unsure by about that much, and those from the blank were mostly more negative than the measured ones.", "threshold_shift_of_all_cells_V": {"mean": -0.3, "standard_error": 0.068, "cells": 128, "mean_from_the_stack_with_no_layer": -0.035}, "r2SCAN": {"vacuum_step_hafnia_less_silica_eV": -0.889, "slab_gap_eV": 4.425, "highest_filled_state_shares": {"O": 0.93, "Si": 0.0, "Hf": 0.05, "Y": 0.0, "Mg": 0.01}, "lowest_empty_state_shares": {"O": 0.58, "Si": 0.09, "Hf": 0.13, "Y": 0.07, "Mg": 0.13}, "threshold_shift_V": -0.061, "largest_force_left_eV_per_angstrom": 0.1, "dopants": {"Mg": {"effective_coordination_number": 3.82, "oxygen_bond_angstrom": 1.986, "share_of_its_oxygens_on_Si": 0.63, "share_of_its_oxygens_on_Hf": 0.47}, "Y": {"effective_coordination_number": 4.46, "oxygen_bond_angstrom": 2.221, "share_of_its_oxygens_on_Si": 0.56, "share_of_its_oxygens_on_Hf": 0.44}}, "Si_O_Si_bridges": 40, "oxygens_on_one_Si": 16, "O_O_bonds": 0}, "structure_from_the_learned_potentials": {"cell_angstrom": [10.5, 10.5, 28.0], "elements": "O O O O Si O O Si O O O Si O O Si O O Si O O O O O O O O O O Si O Si O Si O O Si O Si O O O O Si O Si O O Si O O Si Si Si O O Si O O O O O Si Si O Si Si O Si Si Si O O O O O O O O O O Hf Hf Hf Hf Hf O Hf O O Hf Hf O O O O O O O O Hf O O O Hf Hf O Hf O O Hf Hf O Hf O O Hf O O O O O O Hf O O Hf Hf Hf O O Hf Hf Hf O Hf O O O O O O O O O Y O O Mg Y O Mg O Mg O Mg O Mg O O Mg O", "tags": "01000010101100001000110010110110011101110110101010101000111111100011011021212121222121112212122222112212122111122221211112211211211122221111122111111111111111111", "positions_angstrom": [[1.927, 1.31, 7.464], [0.854, 8.512, 17.511], [3.949, 4.829, 5.693], [0.362, 1.265, 5.343], [1.901, 1.433, 5.831], [4.692, 8.739, 5.208], [6.928, 5.689, 12.779], [2.369, 4.428, 5.823], [1.033, 1.708, 11.822], [0.579, 6.617, 7.266], [4.216, 5.356, 14.254], [7.67, 5.102, 11.474], [9.398, 4.539, 7.044], [5.057, 4.369, 7.893], [8.849, 8.543, 5.888], [2.846, 0.21, 5.316], [1.944, 10.03, 12.939], [0.757, 1.27, 8.58], [10.086, 7.746, 5.167], [2.122, 8.178, 5.688], [8.259, 8.415, 12.67], [10.446, 3.97, 11.841], [7.41, 8.107, 5.255], [7.438, 3.297, 8.269], [5.575, 2.996, 10.087], [5.612, 6.641, 6.502], [4.728, 7.924, 9.361], [2.484, 8.578, 10.587], [5.364, 5.053, 6.462], [2.653, 2.214, 13.623], [6.184, 2.684, 11.578], [6.166, 9.104, 7.327], [8.04, 3.655, 6.792], [6.221, 1.049, 11.635], [10.043, 5.802, 9.113], [9.647, 7.431, 8.697], [9.86, 1.13, 7.776], [0.543, 0.086, 15.594], [7.659, 3.45, 11.695], [0.7, 2.706, 9.429], [2.357, 2.89, 5.269], [8.521, 7.837, 9.841], [4.316, 6.45, 15.474], [6.804, 4.389, 5.981], [2.349, 1.0, 12.525], [1.598, 4.3, 7.278], [3.594, 0.968, 11.451], [5.981, 8.136, 6.019], [4.856, 9.17, 11.661], [1.528, 5.65, 5.068], [4.963, 0.19, 11.046], [9.491, 1.085, 6.188], [6.214, 4.037, 9.056], [8.904, 10.156, 5.737], [3.611, 9.394, 7.514], [0.962, 7.053, 5.749], [6.473, 4.049, 15.587], [0.478, 8.295, 8.955], [9.061, 6.106, 11.608], [0.996, 0.127, 9.708], [6.897, 5.24, 10.005], [8.934, 7.794, 11.392], [3.992, 8.011, 10.824], [8.875, 8.168, 7.462], [4.966, 9.235, 8.406], [0.256, 5.11, 7.782], [3.998, 6.721, 11.744], [1.031, 3.122, 10.987], [3.306, 9.262, 5.915], [1.013, 9.089, 10.226], [5.127, 10.494, 9.426], [8.444, 2.309, 5.968], [2.571, 6.555, 22.87], [2.453, 0.221, 19.069], [2.566, 1.306, 22.873], [6.084, 0.166, 19.323], [6.068, 8.995, 22.929], [9.565, 0.187, 19.279], [4.316, 1.345, 20.919], [0.613, 7.365, 13.755], [9.569, 5.184, 21.399], [4.319, 2.598, 22.503], [0.82, 7.847, 22.5], [9.827, 4.408, 17.36], [7.817, 7.848, 22.5], [4.142, 3.16, 17.361], [0.893, 6.951, 18.836], [9.5, 7.925, 19.051], [7.818, 1.348, 20.918], [0.819, 2.597, 22.501], [0.783, 1.733, 18.759], [2.569, 8.996, 22.932], [4.432, 8.285, 17.29], [0.82, 4.069, 21.112], [0.815, 1.347, 20.917], [2.569, 3.747, 22.93], [9.567, 6.552, 22.871], [7.816, 6.598, 20.916], [4.405, 5.736, 16.975], [2.744, 9.415, 17.522], [6.067, 6.554, 22.87], [9.569, 3.743, 22.924], [2.619, 5.529, 19.232], [2.571, 10.434, 21.404], [9.448, 9.358, 17.587], [6.068, 1.305, 22.873], [6.068, 5.184, 21.4], [2.679, 8.02, 19.087], [9.682, 5.43, 19.204], [7.814, 6.775, 18.795], [4.239, 1.676, 18.753], [7.818, 9.321, 21.113], [6.069, 10.434, 21.403], [9.569, 8.992, 22.924], [6.069, 3.746, 22.927], [7.84, 1.447, 18.857], [4.316, 6.595, 20.914], [4.433, 0.26, 17.331], [5.978, 5.42, 19.183], [0.919, 3.162, 17.221], [6.105, 7.962, 19.134], [4.318, 4.069, 21.113], [4.318, 7.846, 22.501], [7.753, 0.202, 17.3], [9.329, 2.753, 18.548], [7.819, 2.598, 22.501], [6.09, 9.425, 17.717], [3.371, 3.999, 13.012], [4.319, 9.319, 21.114], [0.848, 5.792, 17.133], [5.85, 4.188, 17.405], [4.325, 6.851, 18.832], [9.57, 10.434, 21.401], [0.822, 9.32, 21.114], [2.569, 5.184, 21.4], [7.818, 4.07, 21.112], [6.245, 2.64, 18.646], [5.179, 3.3, 12.639], [2.495, 2.674, 19.21], [5.721, 7.146, 15.008], [1.604, 4.796, 13.867], [9.569, 1.302, 22.873], [0.818, 6.595, 20.916], [9.565, 4.554, 15.274], [7.58, 5.667, 15.007], [9.9, 9.4, 15.477], [7.87, 5.377, 17.301], [1.214, 6.199, 15.225], [0.22, 3.125, 13.947], [2.924, 7.273, 15.37], [5.362, 6.705, 13.07], [0.34, 0.555, 17.143], [2.516, 4.14, 17.847], [7.754, 8.161, 17.204], [2.212, 8.594, 14.136], [10.442, 8.606, 11.416], [9.923, 8.93, 13.561], [0.102, 1.128, 14.496], [2.058, 9.976, 15.605], [0.488, 5.817, 12.475], [2.423, 3.939, 11.212]]}, "structure_after_r2SCAN": {"cell_angstrom": [10.5, 10.5, 28.0], "elements": "O O O O Si O O Si O O O Si O O Si O O Si O O O O O O O O O O Si O Si O Si O O Si O Si O O O O Si O Si O O Si O O Si Si Si O O Si O O O O O Si Si O Si Si O Si Si Si O O O O O O O O O O Hf Hf Hf Hf Hf O Hf O O Hf Hf O O O O O O O O Hf O O O Hf Hf O Hf O O Hf Hf O Hf O O Hf O O O O O O Hf O O Hf Hf Hf O O Hf Hf Hf O Hf O O O O O O O O O Y O O Mg Y O Mg O Mg O Mg O Mg O O Mg O", "tags": "01000010101100001000110010110110011101110110101010101000111111100011011021212121222121112212122222112212122111122221211112211211211122221111122111111111111111111", "positions_angstrom": [[1.927, 1.31, 7.464], [0.706, 8.15, 17.496], [3.949, 4.829, 5.693], [0.362, 1.265, 5.343], [1.901, 1.433, 5.831], [4.692, 8.739, 5.208], [6.9, 5.602, 12.791], [2.369, 4.428, 5.823], [1.023, 1.608, 11.867], [0.579, 6.617, 7.266], [4.165, 5.215, 14.262], [7.644, 5.055, 11.469], [9.398, 4.539, 7.044], [5.057, 4.369, 7.893], [8.849, 8.543, 5.888], [2.846, 0.21, 5.316], [2.003, 9.878, 12.9], [0.757, 1.27, 8.58], [10.086, 7.746, 5.167], [2.122, 8.178, 5.688], [8.196, 8.346, 12.582], [10.363, 3.825, 11.875], [7.41, 8.107, 5.255], [7.438, 3.297, 8.269], [5.548, 2.974, 10.067], [5.612, 6.641, 6.502], [4.755, 7.924, 9.365], [2.5, 8.57, 10.515], [5.364, 5.053, 6.462], [2.647, 2.017, 13.692], [6.15, 2.656, 11.556], [6.166, 9.104, 7.327], [8.04, 3.655, 6.792], [6.21, 1.029, 11.616], [10.071, 5.79, 9.119], [9.662, 7.419, 8.68], [9.86, 1.13, 7.776], [0.416, -0.185, 15.626], [7.626, 3.406, 11.674], [0.715, 2.676, 9.459], [2.357, 2.89, 5.269], [8.52, 7.783, 9.812], [4.241, 6.27, 15.534], [6.804, 4.389, 5.981], [2.352, 0.868, 12.532], [1.598, 4.3, 7.278], [3.57, 0.953, 11.425], [5.981, 8.136, 6.019], [4.851, 9.186, 11.643], [1.528, 5.65, 5.068], [4.949, 0.187, 11.022], [9.491, 1.085, 6.188], [6.202, 4.02, 9.052], [8.904, 10.156, 5.737], [3.611, 9.394, 7.514], [0.962, 7.053, 5.749], [6.293, 3.612, 15.608], [0.474, 8.31, 8.925], [9.039, 6.028, 11.58], [0.98, 0.114, 9.704], [6.867, 5.219, 10.011], [8.942, 7.719, 11.352], [3.999, 8.023, 10.824], [8.875, 8.168, 7.462], [4.966, 9.235, 8.406], [0.256, 5.11, 7.782], [3.974, 6.758, 11.78], [0.995, 3.027, 11.036], [3.306, 9.262, 5.915], [1.012, 9.068, 10.216], [5.118, 10.507, 9.404], [8.444, 2.309, 5.968], [2.419, 6.183, 22.878], [2.303, -0.14, 19.071], [2.415, 0.934, 22.881], [5.938, -0.201, 19.33], [5.917, 8.623, 22.937], [9.412, -0.169, 19.291], [4.164, 0.973, 20.927], [0.534, 7.191, 13.759], [9.418, 4.812, 21.407], [4.167, 2.227, 22.511], [0.668, 7.475, 22.508], [9.667, 4.053, 17.366], [7.666, 7.476, 22.508], [3.977, 2.805, 17.385], [0.738, 6.599, 18.84], [9.362, 7.572, 19.072], [7.666, 0.976, 20.926], [0.667, 2.225, 22.509], [0.63, 1.393, 18.793], [2.418, 8.624, 22.94], [4.299, 7.914, 17.294], [0.669, 3.697, 21.12], [0.663, 0.975, 20.925], [2.418, 3.375, 22.938], [9.416, 6.18, 22.879], [7.664, 6.226, 20.924], [4.29, 5.414, 16.964], [2.603, 9.061, 17.519], [5.915, 6.182, 22.879], [9.417, 3.371, 22.932], [2.472, 5.169, 19.231], [2.42, 10.062, 21.412], [9.309, 9.018, 17.612], [5.917, 0.934, 22.881], [5.917, 4.812, 21.408], [2.533, 7.666, 19.075], [9.531, 5.068, 19.198], [7.667, 6.42, 18.802], [4.087, 1.309, 18.764], [7.667, 8.949, 21.121], [5.917, 10.062, 21.411], [9.418, 8.62, 22.932], [5.918, 3.374, 22.935], [7.684, 1.089, 18.871], [4.165, 6.224, 20.922], [4.286, -0.105, 17.347], [5.827, 5.057, 19.197], [0.764, 2.828, 17.254], [5.962, 7.607, 19.146], [4.167, 3.697, 21.121], [4.167, 7.474, 22.509], [7.609, -0.145, 17.313], [9.158, 2.402, 18.546], [7.668, 2.227, 22.509], [5.957, 9.064, 17.72], [3.308, 3.815, 13.111], [4.167, 8.947, 21.122], [0.668, 5.466, 17.12], [5.684, 3.82, 17.421], [4.182, 6.492, 18.85], [9.419, 10.062, 21.409], [0.671, 8.948, 21.122], [2.418, 4.812, 21.408], [7.667, 3.698, 21.12], [6.084, 2.274, 18.652], [5.139, 3.252, 12.622], [2.346, 2.313, 19.243], [5.668, 6.929, 15.089], [1.503, 4.584, 13.951], [9.417, 0.93, 22.881], [0.666, 6.223, 20.924], [9.37, 4.178, 15.276], [7.398, 5.221, 15.017], [9.75, 9.152, 15.508], [7.693, 5.015, 17.302], [1.128, 6.036, 15.274], [0.124, 2.879, 13.962], [2.839, 7.076, 15.377], [5.313, 6.586, 13.116], [0.207, 0.23, 17.18], [2.357, 3.769, 17.875], [7.632, 7.811, 17.239], [2.154, 8.39, 14.076], [10.454, 8.515, 11.395], [9.778, 8.731, 13.617], [0.036, 0.859, 14.503], [1.914, 9.676, 15.615], [0.432, 5.641, 12.507], [2.359, 3.877, 11.321]]}, "run_times": ["melt and quench of 2 cells with the learned potential PET-MAD, 64 runs (161 atoms): 2,203 to 5,291 s each on 4 vCPUs (AMD EPYC, Intel Xeon).", "r²SCAN relaxation, 128 runs (161 atoms): 107 to 1,640 s each on 16 vCPUs (AMD EPYC, Intel Xeon).", "HSE06 single point, 4 runs (161 atoms): 355 to 599 s each on 16 vCPUs (AMD EPYC)."]}